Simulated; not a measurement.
{"formula": "MnSeO3", "space_group": "P2_1/c", "property": "surface energy and band edges", "of": {"face": "(0 1 1)", "termination": "O, with Mn at 0.45 Å and SeO2 at 1.38 Å beneath it as cut"}, "method": {"name": "r²SCAN+U (U = 1.7 eV on Mn) on a slab, with HSE06 for the band edges that are marked so", "program": "dft", "known_error": "Magnets with a gap are untested, and on ten faces of other crystals ionisation energies were on average 0.8 eV too low in r²SCAN and 0.4 eV off in HSE06, and up to 1.7 and 1.1 too low. No slab in those tests had a U."}, "notes": ["The slab was started in the crystal's magnetic order, and no other was tried at the face.", "The band edges are the crystal's own, and leave out the face's states in the gap.", "The moments are sizes, for each element's outermost atoms, however deep those lie. Each is within a sphere whose radius is about 0.4 of its atom's shortest bond, so a change in that bond at the face changes the value by that alone.", "The cut isn't flat, but goes round some atoms.", "The cut breaks 7.1 Mn–O (2.14 to 2.32 Å) bonds per nm², for the two new faces together.", "With a U, the d or f electrons at a face may have several states, and no other was sought.", "The slab is bare and stoichiometric. A learned potential (PET-OMat) chose its cut and starting positions, from which r²SCAN+U relaxed it, with its middle held. A reconstruction may have been missed.", "The remaining notes are on the crystal's structure and ground state.", "A real form can lie above another if it is made at high pressure or temperature. DFT can also misrank two forms, as r²SCAN puts rutile above anatase, and hcp Co above bcc.", "In our tests on oxides, the gap in r²SCAN with a U missed measured ones by 0.5 eV on average, and was about as often too wide as too narrow.", "r²SCAN+U can choose the wrong magnetic order, or give one to a crystal that really has none."], "caution": "Some of these results are doubtful; see the notes after them.", "values": {"surface_energy_J_per_m2": 0.3, "ionisation_energy_eV": 5.72, "electron_affinity_eV": 1.97, "ionisation_energy_hse06_eV": 6.32, "electron_affinity_hse06_eV": 1.58, "gap_at_face_eV": 3.14, "filled_surface_states_above_valence_top_eV": 0.26, "empty_surface_states_below_conduction_bottom_eV": 0.35, "tensile_surface_stress_averaged_over_directions_N_per_m": 0.1, "outer_atoms_move_out_from_slab_middle_A": {"O": -0.06}, "moment_within_spheres_of_topmost_atoms_μB": {"Mn": 3.98}, "their_moment_within_spheres_in_the_crystal_μB": {"Mn": 4.15}}, "structure": {"cell": {"a": 5.269, "b": 8.353, "c": 13.798, "beta": 98.89}, "sites": [["Mn", "4e", 0.0298, 0.2343, 0.2508], ["Mn", "4e", 0.4193, 0.0767, 0.6021], ["Se", "4e", 0.1331, 0.7177, 0.5034], ["Se", "4e", 0.4854, 0.5376, 0.3144], ["O", "4e", 0.0136, 0.2403, 0.8986], ["O", "4e", 0.1157, 0.2474, 0.091], ["O", "4e", 0.2291, 0.0446, 0.7406], ["O", "4e", 0.3087, 0.6082, 0.0016], ["O", "4e", 0.3302, 0.0633, 0.2756], ["O", "4e", 0.3567, 0.7244, 0.322]], "relaxed_in": "r²SCAN+U (U = 1.7 eV on Mn)", "starting_structure": "a measured one from the Crystallography Open Database", "slab": {"atoms": 120, "thickness_A": 21.4, "surface_cell": {"a": 5.27, "b": 16.13, "gamma": 82.4}}}, "ground_state": {"method": "r²SCAN+U", "program": "dft", "energy_above_hull_meV_per_atom": 6, "magnetic_order": "antiferromagnetic"}, "notes_on_the_results": {"notes": ["Relaxing moves O atoms by up to 1.1 Å, so the values are of a face that has rearranged, and may no longer end as it was cut.", "The remaining notes are on the crystal's structure and ground state.", "The crystal lies 6 meV per atom above another structure of this formula, a measured one (COD 7008301) in space group P2_1/c too but with its atoms arranged differently."]}, "run_times": {"this_property": ["The learned potential PET-OMat, first guess at the structure, which DFT may not use (40 atoms): 13 s on 4 vCPUs (AMD EPYC).", "The learned potential PET-OMat, screening and relaxations of candidate slabs, 4 runs: from 3.3 min (at most 96 atoms, 1 face) to 25 min (at most 200 atoms, 11 faces) on 16 vCPUs, summing to 37 min.", "r²SCAN+U relaxation in a fixed cell, 6 runs (spin-polarised, cell with vacuum): from 61 s (40 atoms, 8 k-points, 6 steps) to 7.5 min (120 atoms, 8 k-points, 8 steps) on 16 vCPUs (AMD EPYC), summing to 21 min.", "r²SCAN+U single point, 13 runs (spin-polarised): from 24 s (40 atoms, 6 k-points, cell with vacuum) to 3.3 min (120 atoms, 8 k-points, cell with vacuum) on 16 vCPUs, summing to 16 min.", "r²SCAN+U single point with band energies, 5 runs (spin-polarised): from 23 s (40 atoms, 18 k-points, bands at 1 k-point) to 11 min (120 atoms, 8 k-points, bands at 22 k-points, cell with vacuum) on 16 vCPUs (AMD EPYC), summing to 24 min.", "HSE06 single point (40 atoms, 18 k-points, spin-polarised): 73 s on 32 vCPUs (AMD EPYC).", "HSE06 single point, 3 runs (spin-polarised, cell with vacuum): from 2.7 min (40 atoms, 6 k-points) to 5.5 min (80 atoms, 3 k-points) on 16 vCPUs, summing to 13 min.", "Together these used 30 vCPU-hours.", "These runs were for 3 cuts of its faces together."]}}